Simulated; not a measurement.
{"formula": "Sb2SiTe4", "space_group": "R-3m", "property": "electric field gradients and quadrupole couplings", "method": {"name": "r²SCAN+rVV10", "program": "dft", "known_error": "These runs use's own PAW data, which differ from the ground state's."}, "notes": ["The gradients are for atoms at rest. Vzz is the tensor's principal value of largest size. A coupling is the size of eQVzz/h, for the isotope's tabulated quadrupole moment Q (Stone, IAEA, INDC(NDS)-0833, 2021). A site's number counts its element's sites in the structure's order.", "Spin–orbit coupling is left out, which can move the gradients at and beside Sb and Te. In our tests it moved some heavy elements' by next to nothing, and Bi's in Bi₂Se₃ by over half.", "The remaining notes are on the crystal's structure and ground state.", "Without spin–orbit coupling, a narrow gap in r²SCAN+rVV10 of a compound of Sb, Te, Hg or Tl can be too wide as well as too narrow.", "With spin–orbit coupling a gap in r²SCAN+rVV10 is usually too narrow, so it needn't be nearer the real one than the gap without."], "values": {"sites": {"Sb": {"Vzz_1e21_V_per_m2": 1.01, "asymmetry": 0.0, "Vzz_axis": "along c", "isotope": "121Sb", "quadrupole_coupling_size_MHz": 13.2, "highest_NQR_line_MHz": 3.97}, "Si": {"Vzz_1e21_V_per_m2": 0.24, "asymmetry": 0.0}, "Te1": {"Vzz_1e21_V_per_m2": -1.35, "asymmetry": 0.0}, "Te2": {"Vzz_1e21_V_per_m2": 4.58, "asymmetry": 0.0}}}, "structure": {"cell": {"a": 4.22, "c": 41.272}, "sites": [["Sb", "6c", 0, 0, 0.4215], ["Si", "3a", 0, 0, 0], ["Te", "6c", 0, 0, 0.13], ["Te", "6c", 0, 0, 0.2947]], "relaxed_in": "r²SCAN+rVV10", "starting_structure": "a calculated one from the Alexandria database"}, "ground_state": {"method": "r²SCAN+rVV10", "program": "dft", "energy_above_hull_meV_per_atom": 110, "magnetic_order": "none"}, "notes_on_the_results": {"notes": ["By Löwdin's projections in the DFT code, Sb's p orbital along the axis of Vzz holds 0.92 electrons, and the two across it 0.93 each on average. These counts move charge from anions to cations, so they compare only between sites with like neighbours, and to about 0.03 electron. In our tests an imbalance of under 0.2 electron followed the gradient poorly."]}, "run_times": {"this_property": ["r²SCAN+rVV10 single point with electric field gradients (7 atoms, 2,000 k-points): 1.9 min on 4 vCPUs (Intel Xeon).", "r²SCAN+rVV10 single point with electric field gradients on a coarser k-mesh as a check (7 atoms, 1,024 k-points): 27 s on 4 vCPUs (Intel Xeon).", "r²SCAN+rVV10 single point (7 atoms, 196 k-points): 14 s on 4 vCPUs (AMD EPYC).", "Together these used 10 vCPU-minutes."]}}